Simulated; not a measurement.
{"formula": "KMnGa2(PO4)3·2H2O", "space_group": "C2/c", "property": "electric field gradients and quadrupole couplings", "method": {"name": "r²SCAN+U (U = 1.7 eV on Mn)", "program": "dft", "known_error": "In our tests on 74 crystals, none a known magnet or with a U, 83 quadrupole couplings lay typically 10% from the measured ones, but small ones can be far off, and in four salts with nearly degenerate d orbitals Fe's Mössbauer splittings were mostly 1.6 to 3 times too large."}, "notes": ["The gradients are for atoms at rest. Vzz is the tensor's principal value of largest size. A coupling is the size of eQVzz/h, for the isotope's tabulated quadrupole moment Q (Stone, IAEA, INDC(NDS)-0833, 2021). A site's number counts its element's sites in the structure's order.", "The gradients are those of the magnetic state, whose order, uneven filling of the orbitals or slight distortion can give a site a gradient or an asymmetry that the structure's symmetry forbids. Where it makes a site's atoms differ, the largest is given. An NQR line leaves out the hyperfine field of that order, which would split it.", "Our tests had no ²H. Where water or a CH₃, NH₃ or NH₄ group turns, a measured coupling is an average, and can be far smaller.", "The remaining notes are on the crystal's structure and ground state.", "In our tests on oxides of divalent Mn or Ni, the gap in r²SCAN with a U was mostly too narrow, by up to 1.8 eV.", "r²SCAN+U can choose the wrong magnetic order, or give one to a crystal that really has none."], "caution": "Some of these results are doubtful; see the notes after them.", "values": {"sites": {"K": {"Vzz_1e21_V_per_m2": 2.06, "asymmetry": 0.17, "isotope": "39K", "quadrupole_coupling_size_MHz": 3.0, "highest_NQR_line_MHz": 1.51}, "Mn": {"Vzz_1e21_V_per_m2": -3.41, "asymmetry": 0.29, "isotope": "55Mn", "quadrupole_coupling_size_MHz": 27.2, "highest_NQR_line_MHz": 8.04}, "Ga": {"Vzz_1e21_V_per_m2": -1.86, "asymmetry": 0.48, "Vzz_axis": "towards a neighbouring O", "isotope": "69Ga", "quadrupole_coupling_size_MHz": 7.68, "highest_NQR_line_MHz": 3.99}, "H1": {"Vzz_1e21_V_per_m2": 3.45, "asymmetry": 0.12, "isotope": "2H", "quadrupole_coupling_size_MHz": 0.239, "highest_NQR_line_MHz": 0.186}, "H2": {"Vzz_1e21_V_per_m2": 3.58, "asymmetry": 0.12, "isotope": "2H", "quadrupole_coupling_size_MHz": 0.248, "highest_NQR_line_MHz": 0.193}, "P1": {"Vzz_1e21_V_per_m2": -0.23, "asymmetry": 0.18}, "P2": {"Vzz_1e21_V_per_m2": -2.2, "asymmetry": 0.42}, "O1": {"Vzz_1e21_V_per_m2": 10.6, "asymmetry": 0.48, "isotope": "17O", "quadrupole_coupling_size_MHz": 6.59, "highest_NQR_line_MHz": 1.9}, "O2": {"Vzz_1e21_V_per_m2": 9.22, "asymmetry": 0.51, "isotope": "17O", "quadrupole_coupling_size_MHz": 5.71, "highest_NQR_line_MHz": 1.64}, "O3": {"Vzz_1e21_V_per_m2": 8.76, "asymmetry": 0.31, "isotope": "17O", "quadrupole_coupling_size_MHz": 5.42, "highest_NQR_line_MHz": 1.6}, "O4": {"Vzz_1e21_V_per_m2": -13.3, "asymmetry": 0.79, "isotope": "17O", "quadrupole_coupling_size_MHz": 8.23, "highest_NQR_line_MHz": 2.25}, "O5": {"Vzz_1e21_V_per_m2": 10.2, "asymmetry": 0.81, "isotope": "17O", "quadrupole_coupling_size_MHz": 6.34, "highest_NQR_line_MHz": 1.73}, "O6": {"Vzz_1e21_V_per_m2": 9.27, "asymmetry": 0.47, "isotope": "17O", "quadrupole_coupling_size_MHz": 5.74, "highest_NQR_line_MHz": 1.65}, "O7": {"Vzz_1e21_V_per_m2": 11.4, "asymmetry": 0.37, "isotope": "17O", "quadrupole_coupling_size_MHz": 7.08, "highest_NQR_line_MHz": 2.07}}}, "structure": {"cell": {"a": 13.552, "b": 10.124, "c": 8.869, "beta": 107.56}, "sites": [["K", "4e", 0, 0.1382, 0.25], ["Mn", "4e", 0, 0.7829, 0.25], ["Ga", "8f", 0.1693, 0.4264, 0.5683], ["H", "8f", 0.144, 0.2661, 0.0576], ["H", "8f", 0.1504, 0.1175, 0.0126], ["P", "4e", 0, 0.4966, 0.25], ["P", "8f", 0.2125, 0.1261, 0.6802], ["O", "8f", 0.0591, 0.4036, 0.3833], ["O", "8f", 0.0704, 0.4065, 0.6955], ["O", "8f", 0.1046, 0.0964, 0.6877], ["O", "8f", 0.1027, 0.1918, 1.0015], ["O", "8f", 0.204, 0.4081, 0.1607], ["O", "8f", 0.2299, 0.0432, 0.5447], ["O", "8f", 0.2341, 0.2732, 0.6591]], "relaxed_in": "r²SCAN+U (U = 1.7 eV on Mn)", "starting_structure": "a measured one from the Crystallography Open Database"}, "ground_state": {"method": "r²SCAN+U", "program": "dft", "energy_above_hull_meV_per_atom": 0, "magnetic_order": "ferromagnetic", "kind_of_order_is_decided_in_this_method": false}, "notes_on_the_results": {"notes": ["By Löwdin's projections, Ga's p orbital along the axis of Vzz holds 0.40 electrons, and the two across it 0.41 each on average. These counts move charge from anions to cations, so they compare only between sites with like neighbours, and to about 0.03 electron. In our tests an imbalance of under 0.2 electron followed the gradient poorly.", "Where the asymmetry is near 1, Vzz's sign and axis say little.", "The remaining notes are on the crystal's structure and ground state.", "The magnetic order is undecided, since the lowest states are too close to rank with confidence.", "The gap depends on the order: in r²SCAN+U and on the same k-points, another state, with opposed spins and no net moment, has a gap that is 0.07 eV wider."]}, "run_times": {"this_property": ["r²SCAN+U single point with electric field gradients (50 atoms, 72 k-points, spin-polarised): 84 s on 16 vCPUs (AMD EPYC).", "r²SCAN+U single point (50 atoms, 72 k-points, spin-polarised): 59 s on 16 vCPUs (AMD EPYC).", "Together these used 38 vCPU-minutes."]}}